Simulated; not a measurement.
{"material": "amorphous SiO₂/largely crystalline HfO₂ with an oxide layer of 75% Zr and 25% La", "family": "dipole layers between amorphous silica and largely crystalline hafnia", "design": {"dopant": "La", "codopant": "Zr", "share": 75}, "added_cations_1e14_per_cm2": {"La": 1.81, "Zr": 5.44}, "method": "Learned potentials made this structure. NEP89 quenched the two films, and PET-MAD relaxed them, and then, with every mass set to 25 u, melted the middle of the stack at 5000 K, held it at 3200 K for 4.5 ps, cooled it to 1400 K in 9 ps and then to 100 K, and relaxed it. r²SCAN at 500 eV (PAW, Γ point, dipole correction) then relaxed it for up to 12 steps, towards 0.12 eV/Å. Atoms tagged 0 stayed where the potentials put them, and those tagged 2 moved as one body. The undoped stacks' and crystalline oxides' values were calculated beforehand in the DFT code, with the same PAW files. A threshold shift is the vacuum step of a blank, which is the same stack with a layer of HfO₂, less this stack's.", "check_against_measurements": "This method missed its check: for six elements, differences between mean shifts were 0.32 V off, where 0.25 was allowed and predicting no change gives 0.44. That supports a large change's direction, and not its size. The other quantities are unchecked. No measured shift was compared for Zr.", "limits": "There is no silicon channel, gate metal or fixed charge, and the layer was put at the interface by hand. The potentials have no explicit long-range electrostatics. PET-MAD's energies favour large dipoles more than r²SCAN's do, so it probably exaggerates differences between layers. The slab's free faces can set its gap. The melt's height is fixed by an assumed volume for each oxide, which the added thickness mostly repeats.", "note": "This is one small glass. Its step scatters from glass to glass by 0.6 to 1.2 V, depending on the layer, so only the mean of many is a prediction. A state's shares are as the DFT code divides it among the atoms, and another division would give other shares.", "zero_of_the_shifts": "The blank only adds HfO₂ to HfO₂, which should shift nothing, yet its vacuum step lies 0.26 ± 0.05 V from that of the stack with no layer, for an unknown cause. So the zero of these shifts is unsure by about that much, and those from the blank were mostly more negative than the measured ones. This layer's mean shift is negative from the blank and positive from the stack with no layer, so the calculation doesn't show which way it moves a threshold.", "threshold_shift_of_all_cells_V": {"mean": -0.254, "standard_error": 0.067, "cells": 128, "mean_from_the_stack_with_no_layer": 0.01}, "r2SCAN": {"vacuum_step_hafnia_less_silica_eV": -0.945, "slab_gap_eV": 4.066, "highest_filled_state_shares": {"O": 0.96, "Si": 0.0, "Hf": 0.01, "La": 0.0, "Zr": 0.03}, "lowest_empty_state_shares": {"O": 0.26, "Si": 0.01, "Hf": 0.09, "La": 0.32, "Zr": 0.32}, "threshold_shift_V": -0.695, "largest_force_left_eV_per_angstrom": 0.092, "dopants": {"La": {"effective_coordination_number": 6.06, "oxygen_bond_angstrom": 2.513, "share_of_its_oxygens_on_Si": 0.23, "share_of_its_oxygens_on_Hf": 0.62}, "Zr": {"effective_coordination_number": 4.99, "oxygen_bond_angstrom": 2.061, "share_of_its_oxygens_on_Si": 0.21, "share_of_its_oxygens_on_Hf": 0.62}}, "Si_O_Si_bridges": 44, "oxygens_on_one_Si": 8, "O_O_bonds": 0}, "HSE06_on_that_structure": {"vacuum_step_hafnia_less_silica_eV": -1.04, "slab_gap_eV": 5.249}, "structure_from_the_learned_potentials": {"cell_angstrom": [10.5, 10.5, 29.0], "elements": "O O Si O Si O Si O O O O Si O Si O O Si O O O O O O Si O O O O Si O O O Si Si Si O O Si O O Si O Si O O Si Si O O Si O Si Si O Si Si O O O O O O O O O O O Si O O Si Si O O Hf Hf O O O Hf Hf O O O O Hf Hf O Hf O Hf Hf O O O O O O O Hf Hf O O O O O O O O O Hf Hf O O O Hf Hf O O Hf O Hf O O O O Hf O Hf Hf O Hf Hf O O O O O Hf O Hf O O O O La O Zr O O O Zr La Zr Zr O Zr O O Zr O O O O O O O", "tags": "00001100111011010101000000110000100001011011001110101111010001100100101011122122111212212221211121221111211112211212122221222111222112221212122111111111111111111111111", "positions_angstrom": [[2.664, 7.051, 7.368], [5.564, 3.476, 7.84], [6.219, 0.589, 6.87], [2.446, 10.055, 8.78], [4.69, 1.884, 11.113], [4.756, 9.595, 13.638], [6.163, 3.412, 6.339], [1.375, 8.033, 5.335], [6.834, 0.286, 12.646], [6.757, 6.637, 9.98], [9.857, 8.242, 11.538], [8.824, 4.387, 7.157], [6.407, 7.167, 16.103], [8.079, 1.22, 12.135], [7.292, 1.156, 7.982], [0.588, 5.714, 11.267], [5.41, 6.345, 5.846], [4.178, 7.176, 9.675], [6.736, 7.254, 5.536], [0.135, 10.156, 9.91], [0.376, 8.959, 7.587], [8.032, 5.595, 7.837], [9.531, 3.603, 8.397], [0.558, 3.048, 8.419], [3.46, 4.846, 8.418], [6.916, 9.828, 6.135], [8.031, 9.933, 10.086], [4.594, 3.292, 10.285], [0.179, 8.973, 5.988], [4.008, 6.889, 5.152], [3.392, 2.081, 8.44], [5.607, 4.732, 5.522], [1.063, 4.113, 11.39], [7.649, 8.38, 6.327], [3.836, 6.4, 8.295], [9.908, 4.815, 6.017], [5.872, 1.86, 5.873], [9.464, 9.728, 10.916], [5.21, 6.528, 7.444], [1.27, 7.826, 9.8], [9.509, 3.289, 13.692], [7.77, 8.082, 7.937], [5.402, 7.091, 10.775], [9.372, 6.74, 9.56], [9.162, 8.438, 5.69], [3.307, 0.58, 7.817], [7.918, 6.789, 8.88], [2.54, 4.052, 11.987], [3.393, 0.947, 11.388], [0.934, 4.253, 5.911], [1.375, 1.666, 16.899], [4.21, 3.451, 8.703], [7.226, 0.832, 9.613], [9.018, 4.663, 14.303], [1.098, 9.234, 8.988], [6.174, 9.258, 12.875], [0.987, 2.714, 5.29], [4.927, 6.035, 11.876], [1.383, 4.032, 7.44], [1.86, 5.415, 5.278], [4.829, 0.07, 7.566], [1.026, 3.282, 9.961], [10.487, 3.42, 12.41], [2.594, 0.757, 6.362], [7.766, 3.491, 6.358], [8.123, 2.469, 13.158], [0.278, 0.039, 5.482], [2.464, 6.873, 5.748], [5.77, 8.522, 11.481], [0.528, 1.597, 7.671], [0.055, 7.066, 10.571], [1.073, 1.298, 6.141], [4.15, 0.821, 15.415], [4.175, 3.808, 15.168], [8.809, 5.038, 19.743], [2.44, 8.751, 23.428], [0.969, 8.754, 22.034], [4.712, 8.849, 17.898], [8.94, 8.762, 21.827], [2.442, 1.749, 23.427], [7.458, 5.517, 15.257], [2.179, 7.598, 19.358], [7.684, 8.297, 18.093], [1.294, 0.002, 23.848], [6.965, 3.978, 16.506], [2.441, 5.247, 23.425], [10.358, 3.5, 22.312], [2.067, 2.657, 19.439], [7.694, 5.252, 23.412], [3.739, 7.0, 23.798], [5.104, 7.001, 22.322], [3.821, 1.76, 19.699], [3.738, 0.0, 23.803], [9.899, 1.65, 18.182], [7.631, 3.263, 19.25], [9.699, 6.964, 20.068], [8.941, 1.751, 21.83], [6.566, 10.175, 15.905], [0.972, 5.25, 22.029], [5.102, 0.001, 22.324], [0.725, 3.28, 18.234], [7.605, 0.06, 19.678], [4.817, 0.053, 20.253], [9.588, 9.699, 15.089], [3.686, 8.755, 21.842], [7.072, 5.654, 18.943], [10.218, 5.115, 18.272], [5.015, 3.362, 20.12], [4.548, 2.378, 17.75], [6.216, 8.752, 22.028], [5.105, 3.5, 22.322], [3.114, 2.487, 16.184], [10.059, 3.43, 20.179], [6.218, 1.749, 22.035], [9.95, 2.264, 14.845], [10.359, 7.002, 22.31], [3.749, 8.841, 19.72], [8.991, 7.004, 23.78], [6.548, 10.499, 23.846], [7.693, 8.753, 23.413], [8.944, 5.253, 21.827], [5.983, 7.21, 18.188], [1.294, 3.501, 23.848], [8.989, 0.004, 23.79], [3.69, 1.748, 21.841], [10.196, 10.482, 20.148], [8.759, 8.961, 19.683], [1.339, 9.728, 16.433], [7.696, 1.75, 23.418], [10.356, 0.004, 22.315], [3.738, 3.497, 23.797], [7.945, 8.69, 15.703], [8.693, 1.657, 19.791], [6.218, 5.252, 22.028], [6.549, 3.505, 23.843], [1.296, 6.999, 23.843], [5.123, 7.371, 20.063], [8.989, 3.503, 23.783], [0.843, 0.064, 18.217], [3.69, 5.247, 21.841], [5.877, 3.96, 18.343], [0.972, 1.752, 22.033], [6.55, 7.003, 23.841], [4.76, 5.548, 17.616], [2.161, 1.93, 14.362], [0.726, 7.841, 14.783], [9.404, 0.274, 12.169], [3.268, 5.814, 16.086], [4.959, 2.388, 12.693], [6.198, 4.738, 13.98], [2.163, 4.139, 16.993], [0.598, 0.631, 15.07], [6.236, 2.371, 14.83], [4.142, 4.668, 13.071], [3.238, 0.56, 13.336], [9.05, 7.001, 15.515], [0.635, 7.032, 18.387], [10.214, 8.824, 18.21], [7.182, 8.43, 13.802], [4.712, 9.398, 15.904], [7.962, 1.877, 10.642], [1.424, 6.646, 16.6], [5.694, 0.931, 10.192], [2.592, 0.021, 19.081], [2.867, 5.777, 14.131], [1.646, 9.928, 13.705], [3.617, 7.768, 15.648]]}, "structure_after_r2SCAN": {"cell_angstrom": [10.5, 10.5, 29.0], "elements": "O O Si O Si O Si O O O O Si O Si O O Si O O O O O O Si O O O O Si O O O Si Si Si O O Si O O Si O Si O O Si Si O O Si O Si Si O Si Si O O O O O O O O O O O Si O O Si Si O O Hf Hf O O O Hf Hf O O O O Hf Hf O Hf O Hf Hf O O O O O O O Hf Hf O O O O O O O O O Hf Hf O O O Hf Hf O O Hf O Hf O O O O Hf O Hf Hf O Hf Hf O O O O O Hf O Hf O O O O La O Zr O O O Zr La Zr Zr O Zr O O Zr O O O O O O O", "tags": "00001100111011010101000000110000100001011011001110101111010001100100101011122122111212212221211121221111211112211212122221222111222112221212122111111111111111111111111", "positions_angstrom": [[2.664, 7.051, 7.368], [5.564, 3.476, 7.84], [6.219, 0.589, 6.87], [2.446, 10.055, 8.78], [4.697, 1.902, 11.061], [4.714, 9.683, 13.478], [6.163, 3.412, 6.339], [1.375, 8.033, 5.335], [6.84, 0.35, 12.574], [6.725, 6.643, 9.948], [9.89, 8.275, 11.568], [8.824, 4.387, 7.157], [6.33, 7.259, 15.918], [8.088, 1.281, 12.096], [7.292, 1.156, 7.982], [0.58, 5.728, 11.254], [5.41, 6.345, 5.846], [4.151, 7.234, 9.637], [6.736, 7.254, 5.536], [0.15, 10.17, 9.915], [0.376, 8.959, 7.587], [8.032, 5.595, 7.837], [9.531, 3.603, 8.397], [0.558, 3.048, 8.419], [3.46, 4.846, 8.418], [6.916, 9.828, 6.135], [8.057, 9.952, 10.09], [4.629, 3.33, 10.271], [0.179, 8.973, 5.988], [4.008, 6.889, 5.152], [3.392, 2.081, 8.44], [5.607, 4.732, 5.522], [1.052, 4.125, 11.362], [7.649, 8.38, 6.327], [3.836, 6.4, 8.295], [9.908, 4.815, 6.017], [5.872, 1.86, 5.873], [9.482, 9.76, 10.929], [5.21, 6.528, 7.444], [1.259, 7.832, 9.793], [9.47, 3.39, 13.637], [7.77, 8.082, 7.937], [5.386, 7.168, 10.722], [9.342, 6.775, 9.591], [9.162, 8.438, 5.69], [3.307, 0.58, 7.817], [7.906, 6.79, 8.879], [2.536, 4.053, 11.915], [3.368, 0.997, 11.244], [0.934, 4.253, 5.911], [1.314, 1.761, 16.715], [4.21, 3.451, 8.703], [7.247, 0.844, 9.605], [8.995, 4.808, 14.147], [1.097, 9.241, 8.987], [6.152, 9.333, 12.765], [0.987, 2.714, 5.29], [4.903, 6.147, 11.836], [1.383, 4.032, 7.44], [1.86, 5.415, 5.278], [4.829, 0.07, 7.566], [1.021, 3.276, 9.95], [10.462, 3.438, 12.36], [2.594, 0.757, 6.362], [7.766, 3.491, 6.358], [8.107, 2.528, 13.118], [0.278, 0.039, 5.482], [2.464, 6.873, 5.748], [5.772, 8.62, 11.353], [0.528, 1.597, 7.671], [0.047, 7.085, 10.575], [1.073, 1.298, 6.141], [4.047, 0.893, 15.27], [4.137, 3.903, 15.001], [8.729, 5.182, 19.506], [2.338, 8.9, 23.188], [0.867, 8.903, 21.795], [4.645, 8.983, 17.698], [8.838, 8.911, 21.587], [2.339, 1.898, 23.188], [7.384, 5.613, 15.074], [2.064, 7.777, 19.064], [7.573, 8.429, 17.865], [1.192, 0.151, 23.609], [6.899, 4.071, 16.327], [2.338, 5.396, 23.186], [10.255, 3.649, 22.072], [1.972, 2.8, 19.188], [7.592, 5.402, 23.172], [3.636, 7.149, 23.558], [5.001, 7.15, 22.082], [3.722, 1.897, 19.467], [3.635, 0.149, 23.563], [9.8, 1.775, 17.949], [7.536, 3.41, 19.043], [9.612, 7.114, 19.827], [8.838, 1.9, 21.59], [6.514, 10.331, 15.7], [0.87, 5.399, 21.789], [4.999, 0.15, 22.085], [0.622, 3.411, 17.985], [7.516, 0.207, 19.426], [4.73, 0.196, 20.018], [9.481, 9.826, 14.925], [3.584, 8.904, 21.602], [6.982, 5.795, 18.735], [10.119, 5.256, 18.025], [4.912, 3.505, 19.9], [4.488, 2.503, 17.529], [6.114, 8.901, 21.789], [5.002, 3.649, 22.082], [3.023, 2.602, 15.98], [9.97, 3.572, 19.936], [6.116, 1.898, 21.796], [9.922, 2.424, 14.83], [10.257, 7.15, 22.071], [3.651, 8.993, 19.49], [8.889, 7.154, 23.54], [6.446, 10.648, 23.607], [7.591, 8.902, 23.174], [8.842, 5.402, 21.587], [5.864, 7.313, 17.986], [1.191, 3.65, 23.609], [8.887, 0.153, 23.55], [3.588, 1.897, 21.602], [10.099, 10.618, 19.918], [8.655, 9.107, 19.454], [1.24, 9.837, 16.237], [7.593, 1.899, 23.178], [10.253, 0.153, 22.075], [3.636, 3.646, 23.558], [7.888, 8.8, 15.628], [8.595, 1.804, 19.554], [6.116, 5.402, 21.788], [6.447, 3.654, 23.603], [1.194, 7.148, 23.603], [5.015, 7.502, 19.85], [8.886, 3.652, 23.543], [0.751, 0.199, 18.023], [3.588, 5.396, 21.602], [5.78, 4.097, 18.148], [0.87, 1.901, 21.793], [6.448, 7.152, 23.602], [4.655, 5.671, 17.423], [2.092, 2.013, 14.181], [0.587, 7.925, 14.5], [9.421, 0.341, 12.153], [3.159, 5.935, 15.889], [4.924, 2.371, 12.642], [6.185, 4.786, 13.803], [2.058, 4.253, 16.747], [0.517, 0.714, 14.898], [6.194, 2.343, 14.784], [4.148, 4.714, 12.964], [3.17, 0.628, 13.183], [8.994, 7.129, 15.376], [0.51, 7.191, 18.115], [10.075, 8.982, 17.961], [7.128, 8.48, 13.694], [4.654, 9.486, 15.712], [7.994, 1.914, 10.593], [1.309, 6.77, 16.342], [5.715, 0.96, 10.16], [2.505, 0.164, 18.876], [2.835, 5.87, 13.943], [1.561, 10.007, 13.52], [3.534, 7.885, 15.478]]}, "run_times": ["melt and quench of 2 cells with the learned potential PET-MAD, 64 runs (167 atoms): 2,457 to 5,868 s each on 4 vCPUs (AMD EPYC, Intel Xeon).", "r²SCAN relaxation, 128 runs (167 atoms): 83 to 925 s each on 16 vCPUs (AMD EPYC, Intel Xeon).", "HSE06 single point, 4 runs (167 atoms): 431 to 597 s each on 16 vCPUs (AMD EPYC)."]}